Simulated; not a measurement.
{"formula": "RuRhZnSb", "space_group": "F-43m", "property": "orbital make-up of the electronic states", "method": {"name": "r²SCAN, with Löwdin's projections of the states", "program": "our DFT code", "known_error": "In our tests on 61 crystals, our DFT code and VASP agreed within 0.05 eV on a centre and 1 point on a share nine times in ten, but another choice of orbitals often changes a share by 10 to 60% of itself, and typically moves a centre by 0.1 eV, or by 0.3 for an early metal's d and 0.7 for a metal's p."}, "notes": ["Our DFT code projects the states on free atoms' orbitals, made orthogonal by Löwdin's method, and our own script averages over energy, so counts and shares are approximate.", "A shell's centre is the mean energy of the middle 80% of its filled states, over all its element's atoms, and its marks are the means around their 10% and 90% points. Its count includes its share of the bonds, so a formally empty shell has one too.", "In our tests against measurement (in arXiv:1505.05245 and arXiv:2007.11150), r²SCAN put the d states of Zn and Cd 1.6 to 3.2 eV too high.", "Energies are from the Fermi level, and states are counted down to −12 eV, or −17 for Zn 3d, Sb 5s and Sb 5p. A shell may have gaps between its marks, so its centre is a mean and needn't be a level. Weight in a distant band can pull a mark far out, and the centre too.", "Densities of states are of both spins, and are converged to about 5%, except beside narrow peaks and in dips. Those at the Fermi level are averaged over about 0.1 eV, so beside a steep edge they take in its tail.", "The rest of the states lies in shells that aren't named, such as most elements' outer s, or in no orbital, as between the atoms. Most metals' empty p shells aren't projected on, so their neighbours' counts and shares take in part of that weight.", "These states are calculated without spin–orbit coupling, which would split Sb 5p."], "values": {"filled_shells": {"Ru 4d": {"electrons_per_atom": 7.8, "centre_eV": -2.71, "lower_mark_eV": -5.8, "upper_mark_eV": -1.2}, "Rh 4d": {"electrons_per_atom": 8.6, "centre_eV": -3.28, "lower_mark_eV": -5.9, "upper_mark_eV": -1.6}, "Zn 3d": {"electrons_per_atom": 10.0, "centre_eV": -7.91, "lower_mark_eV": -8.1, "upper_mark_eV": -7.1}, "Sb 5s": {"electrons_per_atom": 1.5, "centre_eV": -11.34, "lower_mark_eV": -12.4, "upper_mark_eV": -5.3}, "Sb 5p": {"electrons_per_atom": 3.3, "centre_eV": -5.6, "lower_mark_eV": -8.0, "upper_mark_eV": -2.7}}, "states_at_the_fermi_level_per_eV_per_atom": 0.44, "mean_states_per_eV_per_atom_in_ranges_from_the_fermi_level": {"−1.5 to 0 eV": 0.4, "−0.3 to 0 eV": 0.28, "0 to 0.3 eV": 0.7, "0 to 1.5 eV": 0.57}, "shares_at_the_fermi_level_percent": {"Ru 4d": 44, "Rh 4d": 30, "Sb 5p": 10, "Sb 5s": 5, "the rest": 11}, "states_at_the_fermi_level_per_eV_per_atom_of_its_element": {"Ru 4d": 0.77, "Rh 4d": 0.53, "Zn 3d": 0.006, "Sb 5s": 0.088, "Sb 5p": 0.18}}, "structure": {"cell": {"a": 6.21}, "sites": [["Ru", "4a", 0, 0, 0], ["Rh", "4b", 0.5, 0.5, 0.5], ["Zn", "4c", 0.25, 0.25, 0.25], ["Sb", "4d", 0.75, 0.75, 0.75]], "relaxed_in": "r²SCAN", "starting_structure": "a calculated one from the Alexandria database"}, "ground_state": {"method": "r²SCAN", "program": "our DFT code", "energy_above_hull_meV_per_atom": 99, "magnetic_order": "none"}, "notes_on_the_results": {"notes": ["Within 1.5 eV of the Fermi level the density of states, per eV and atom and averaged over about 0.1 eV, is highest (1.59) at the lower end of that range. Within 1.5 eV of the Fermi level it is lowest (0.22) at −0.45 eV."]}, "run_times": {"this_property": ["Our DFT code, r²SCAN single point with density of states (4 atoms, 10×10×10 k-mesh, 18×18×18 k-mesh for the density of states): 13 s on 4 vCPUs (AMD EPYC)."]}}